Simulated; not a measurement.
{"formula": "Sc3MnCu2", "space_group": "P4/mmm", "property": "plasma frequency and Fermi velocity", "method": {"name": "r²SCAN", "program": "The DFT code and BoltzTraP2 26.3.1", "known_error": "In our tests on 28 metals, its plasma frequencies missed the measured ones by 13% in the median and were mostly too high, most of all in the magnets Fe and FeSn, at 1.7 and 2.6 times the measured."}, "notes": ["BoltzTraP2 interpolated the bands from 182 irreducible k-points. The sums over the Fermi surface are at 300 K, without spin–orbit coupling, averaged over magnetic domains. The plasma frequency is Drude's, unscreened. All electrons are taken to have one mean free path λ, which isn't calculated. Correlations that make electrons heavier are left out.", "These are the figures of the magnetic order that is given, and can change much with that order.", "The remaining notes are on the crystal's structure and ground state.", "r²SCAN can give a metal moments that are too large, or that the real one lacks, and can choose the wrong order."], "caution": "The crystal's structure or ground state is in some doubt; see the notes after the results.", "values": {"plasma_frequency_eV": 3.44, "rms_fermi_velocity_1e5_m_per_s": 3.69, "resistivity_times_mean_free_path_1e-16_ohm_m2": 16.6, "lowest_plasma_frequency_eV": 1.51, "highest_plasma_frequency_eV": 4.07, "resistivity_times_mean_free_path_along_best_axis_1e-16_ohm_m2": 12.2, "resistivity_times_mean_free_path_along_worst_axis_1e-16_ohm_m2": 59.0}, "structure": {"cell": {"a": 3.24, "c": 10.16}, "sites": [["Sc", "1a", 0, 0, 0], ["Sc", "2g", 0, 0, 0.3188], ["Mn", "1d", 0.5, 0.5, 0.5], ["Cu", "2h", 0.5, 0.5, 0.1632]], "relaxed_in": "r²SCAN", "starting_structure": "a calculated one from the Alexandria database"}, "ground_state": {"method": "r²SCAN", "program": "dft", "energy_above_hull_meV_per_atom": 35, "magnetic_order": "antiferromagnetic"}, "notes_on_the_results": {"notes": ["The plasma frequency is 4.07 eV in the ab plane and 1.51 along c, with a root mean square of 3.44. On their own k-mesh, these sums have 0.59 states per eV and atom at the Fermi level.", "The resistivity times λ is 12.2 × 10⁻¹⁶ Ω m² in the ab plane and 59.0 along c, with a harmonic mean of 16.6.", "The remaining notes are on the crystal's structure and ground state.", "In its magnetic order, a distortion strains the crystal by up to 1.4%, which is averaged out in the structure that is given."]}, "run_times": {"this_property": ["r²SCAN single point with band energies, 3 runs (12 atoms, 440 k-points, spin-polarised): from 26 s (bands at 79 k-points) to 45 s (bands at 320 k-points) on 16 vCPUs (AMD EPYC), summing to 97 s.", "BoltzTraP2, band interpolation and Boltzmann transport, 2 runs (12 atoms, 20 bands): 7 s (79 irreducible k-points) and 8 s (182 irreducible k-points) on 4 vCPUs (AMD EPYC).", "Together these used 27 vCPU-minutes."]}}